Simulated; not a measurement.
{"formula": "MgMoO4", "space_group": "P2/c", "property": "point defect", "of": {"defect": "interstitial Mo"}, "method": {"name": "HSE06 supercell at one k-point, with the atoms held where r²SCAN left them after a search in PBEsol, and corrected for its size", "program": "VASP 6.6.1, with our DFT code for the band gap and the permittivities, and pydefect 0.10.1 for the correction", "known_error": "This sort of defect wasn't checked systematically, but donors' levels deeper than 0.1 eV were 0.3 eV from measured ones on average, and anion vacancies' 0.5 eV."}, "notes": ["Charges from +6 to 0 were calculated, in a supercell of 96 atoms whose images lie 11.0 Å apart. There, at one mean-value k-point, away from Γ, VASP relaxed 17 defect structures with PBEsol, and then, with r²SCAN, the best at each charge that the defect held. A relaxation stops, often at its first step in the second functional, once it is predicted to gain under 4 meV more in the first or 8 meV in the second, and that gain is counted. One that runs out of steps may have up to 50 meV left. The size correction (after Kumagai and Oba) uses a static permittivity of 11.3 to 19.8 by axis.", "Each charge's spin was chosen at a k-point that splits degenerate levels, and in PBEsol unless another came close there, so a higher one may be the true one. Only its likeliest places were calculated, so a lower one may have been missed. Only the nearest neighbours are listed, so longer bonds may be left out.", "The remaining notes are on the crystal's structure and ground state.", "The gap in r²SCAN is typically 20 to 30% too narrow, by our tests."], "caution": "Some of these results are doubtful; see the notes after them.", "structure": {"cell": {"a": 4.691, "b": 5.701, "c": 4.884, "beta": 89.98}, "sites": [["Mg", "2e", 0, 0.177, 0.25], ["Mo", "2f", 0.5, 0.6895, 0.25], ["O", "4g", 0.2438, 0.1217, 0.5975], ["O", "4g", 0.2836, 0.3931, 0.0591]], "relaxed_in": "r²SCAN", "starting_structure": "a calculated one from the Materials Cloud three-dimensional crystals database, as copied in the data set Massive Atomic Diversity"}, "values": {"host_band_gap_eV": 3.95, "stable_charges": [6, 5, 4, 2, 1, 0], "further_charges_may_be_stable": true, "transition_levels": [{"charges": "+6/+5", "above_valence_band_eV": 1.06, "below_conduction_band_eV": 2.88}, {"charges": "+5/+4", "above_valence_band_eV": 1.24, "below_conduction_band_eV": 2.71}, {"charges": "+4/+2", "above_valence_band_eV": 1.9, "below_conduction_band_eV": 2.05}, {"charges": "+2/+1", "above_valence_band_eV": 2.7, "below_conduction_band_eV": 1.25}, {"charges": "+1/0", "above_valence_band_eV": 3.03, "below_conduction_band_eV": 0.92}]}, "ground_state": {"method": "r²SCAN", "program": "our DFT code", "energy_above_hull_meV_per_atom": 6, "magnetic_order": "none"}, "notes_on_the_results": {"notes": ["VASP then ran HSE06 on seven of the defect's structures and on the perfect cell, with the atoms held. Those are the states that were stable in r²SCAN or might become so, with any other spin that lay lowest in PBEsol but that neither of the two could hold, and the hybrid hasn't tested any other charge. The valence-band top is the perfect cell's highest level, moved by r²SCAN's step from its k-point to the true top, and the gap of 3.9 eV is HSE06's by our DFT code.", "As the Fermi level rises through the gap, the defect's charge goes from +6 to +5, then +4, then +2, then +1, then 0. (+6/+5) lies 1.06 eV above the valence-band top and 2.88 eV below the conduction-band bottom. (+5/+4) lies 1.24 eV above the valence-band top and 2.71 eV below the conduction-band bottom. (+4/+2) lies 1.90 eV above the valence-band top and 2.05 eV below the conduction-band bottom. It takes more than one electron at once, but there the charge +3 lies 0.04 eV higher, so near that a negative U isn't shown. (+2/+1) lies 2.70 eV above the valence-band top and 1.25 eV below the conduction-band bottom. (+1/0) lies 3.03 eV above the valence-band top and 0.92 eV below the conduction-band bottom. No negative state was found to be stable in the gap.", "Counting from the valence-band top, the study from r²SCAN's energies, in the same gap, has (+6/+5) at 1.29 eV; (+5/+4) at 1.30 eV; (+4/+2) at 1.95 eV; (+2/+1) at 2.75 eV; (+1/0) at 3.03 eV.", "At a charge of +4, it has 6 O at 1.90 to 2.06 Å. At a charge of +5, with one unpaired electron and 81% of the atoms' spin on one Mo, it has 6 O at 1.84 to 2.01 Å. At a charge of +2, it has 6 O at 1.91 to 2.15 Å. At a charge of +6, it has 6 O at 1.79 to 2.03 Å. At a charge of +1, with one unpaired electron and 62% of the atoms' spin on one Mo, it has 6 O at 1.98 to 2.11 Å.", "At a charge of +3, HSE06 leaves a force of 1.2 eV/Å, net of any in the perfect cell, on an atom of a localised state that misses being stable by 0.04 eV, so that state might gain up to some tenths of an eV by relaxing.", "Where Mo has a partly filled d or f shell, its levels are less sure, since its structures and spins come from semilocal functionals, and a hybrid too can misplace such a shell. No run was made at a negative charge, since the search stops where PBEsol shows no level of the defect's own for more electrons, so such a state isn't ruled out. At a charge of +6 the correction for the cell's size is 6.1 eV. It takes the charge as a point, and hasn't been tested here at so high a charge, so what rests on that state is less sure than usual.", "The charge +5 is stable by only 0.09 eV, which is within this method's error, so it may not be stable at all. In such a compound of Mo, HSE06's gap may be too wide as well as too narrow, and the levels' depths err with it.", "The remaining notes are on the crystal's structure and ground state.", "The crystal lies 6 meV per atom above another structure of this formula, a measured one (COD 2300504) in space group C2/m."]}, "run_times": {"this_property": ["Our DFT code, r²SCAN single point (12 atoms, 72 k-points): 7 s on 4 vCPUs (AMD EPYC).", "Our DFT code, HSE06 single point with band energies (12 atoms, 72 k-points, bands at 5 k-points): 58 s on 16 vCPUs (AMD EPYC).", "Our DFT code, r²SCAN single point with band energies (12 atoms, 160 k-points, bands at 4 k-points): 10 s on 4 vCPUs (AMD EPYC).", "Our DFT code, r²SCAN DFPT Γ-point phonons, permittivity and Born charges with their ground state (12 atoms, 108 k-points, further k-points of its own for the field's response): 21 s on 16 vCPUs (Intel Xeon).", "pydefect, finite-size charge corrections, 27 runs: 2 to 4 s each on 4 vCPUs, summing to 66 s.", "Its runs, timed or not, include those on the perfect crystal, and the semilocal search for the defect's structures."]}}